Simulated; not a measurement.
{"formula": "Mg8ZnAl2", "space_group": "Immm", "property": "relaxed structure and formation energy", "method": {"name": "r²SCAN", "program": "dft", "known_error": "On alloys and other crystals with few anions or none in our tests, it missed measured formation enthalpies by 0.05 eV per atom and volumes by 1.5% on average. Its competing phases and elements may have used any of our builds. Put on one zero, their energies agreed within 0.13 meV per atom in nine of ten, but about one magnetic run in fifty ended in another state."}, "notes": ["A learned potential took the relaxation's first steps, and DFT finished it. No distortion of lower symmetry was looked for, except any that an order of spins or orbitals brings, so the crystal may be unstable against one.", "The hull is built from a list of measured and predicted phases of these elements, in the same method. Most of those were relaxed by a learned potential and then loosely by DFT, which in a few left the potential's cell as it was.", "The states at the Fermi level are averaged over about 0.1 eV.", "A label such as Mg1 counts that element's sites, in the structure's order.", "The formation energy is relative to hcp Mg, hcp Zn and fcc Al.", "Our list of phases has no other structure of this formula, so none was compared."], "values": {"formation_energy_eV_per_atom": 0.013, "energy_above_hull_meV_per_atom": 45, "cohesive_energy_eV_per_atom": 2.02, "band_gap_eV": 0.0, "states_at_fermi_level_per_eV_per_atom": 0.34, "unenhanced_sommerfeld_coefficient_mJ_per_K2_per_mol_of_atoms": 0.79, "density_g_per_cm3": 2.29, "volume_Å3_per_atom": 20.7, "magnetic_order": "none", "dimensions_of_bonding": 3, "is_polar": false, "nearest_neighbours_Å": {"Mg–Zn": 2.67, "Mg–Al": 2.93, "Mg–Mg": 2.99}, "neighbours": {"Mg1": "2 Zn at 2.95 Å, 2 Al at 3.05 Å and 8 Mg at 3.08 to 3.34 Å", "Mg2": "8 Mg (2 at 2.99, 4 at 3.02 and 2 at 3.08 Å) and 4 Al (2 at 3.15 and 2 at 3.25 Å)", "Mg3": "1 Zn at 2.67 Å, 3 Al (2 at 2.93 and 1 at 3.06 Å) and 6 Mg at 2.99 to 3.18 Å", "Zn": "8 Mg (4 at 2.67 and 4 at 2.95 Å) [cube]", "Al": "12 Mg at 2.93 to 3.25 Å [anticuboctahedron]"}, "lowest_mixture_of_other_formulas": [{"formula": "Mg", "share_of_atoms": 0.386}, {"formula": "Mg3Al2", "space_group": "P4_132", "share_of_atoms": 0.341, "formation_energy_eV_per_atom": -0.018, "structure_is_from": "OQMD"}, {"formula": "Mg3Zn2Al", "space_group": "Fd-3m", "share_of_atoms": 0.273, "formation_energy_eV_per_atom": -0.094, "structure_is_by_analogy": true}], "energy_above_that_mixture_meV_per_atom": 45}, "structure": {"cell": {"a": 4.853, "b": 6.509, "c": 14.415}, "sites": [["Mg", "4g", 0, 0.2568, 0], ["Mg", "4i", 0, 0, 0.1798], ["Mg", "8l", 0, 0.2372, 0.3574], ["Zn", "2b", 0, 0.5, 0.5], ["Al", "4j", 0.5, 0, 0.3188]], "relaxed_in": "r²SCAN", "before_relaxation": {"source": "a calculated one from the Alexandria database", "space_group": "Immm", "cell": {"a": 4.797, "b": 6.873, "c": 14.054}, "sites": [["Mg", "4g", 0, 0.2696, 0], ["Mg", "4i", 0, 0, 0.1726], ["Mg", "8l", 0, 0.2301, 0.3549], ["Zn", "2b", 0, 0.5, 0.5], ["Al", "4j", 0.5, 0, 0.3162]]}}, "notes_on_the_results": {"notes": ["No moments survive from a start with parallel spins."]}, "run_times": {"relaxation_and_ground_state": ["The learned potential PET-MAD, first guess at the structure, which DFT may not use (11 atoms): 14 s on 4 vCPUs (AMD EPYC).", "r²SCAN single point, 3 runs (11 atoms): from 9 s (48 k-points, spin-polarised) to 17 s (144 k-points, spin-polarised, light settings) on 4 vCPUs (AMD EPYC), summing to 37 s.", "r²SCAN single point (11 atoms, 432 k-points): 7 s on 16 vCPUs (AMD EPYC).", "r²SCAN relaxation, 2 runs (11 atoms): 8 s (200 k-points, 4 steps) and 13 s (432 k-points, 5 steps) on 16 vCPUs (AMD EPYC).", "r²SCAN single point with band energies (11 atoms, 192 k-points, bands at 175 k-points): 9 s on 16 vCPUs (AMD EPYC).", "Together these used 13 vCPU-minutes."]}}